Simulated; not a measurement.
{"formula": "CuTiSn2S5", "space_group": "Cmc2_1", "property": "surface energy and work function", "of": {"face": "(0 1 0)", "termination": "S, with S at 0.78 Å and Cu at 1.04 Å beneath it as cut"}, "method": {"name": "r²SCAN+rVV10 on a slab", "program": "dft", "known_error": "In our r²SCAN tests, work functions were 0.2 eV too low on average and up to 0.7 (37 faces of 16 crystals), and five elements' mean surface energies within 21% of measurement; compounds' are untested."}, "notes": ["The surface stress is rough: in our test on one face of a metal, it went from 0.8 to 1.9 N/m with the mesh and the thickness.", "The cut breaks 9.0 Sn–S (2.68 Å) bonds per nm², besides 4.5 Sn–S (3.20 Å) contacts, for the two new faces together.", "The slab is bare and stoichiometric. A learned potential (PET-OMat) chose its cut and starting positions, from which r²SCAN+rVV10 relaxed it, with its middle held. A reconstruction may have been missed, and no other thickness was tried.", "The values leave out spin–orbit coupling."], "caution": "Some of these results are doubtful; see the notes after them.", "values": {"surface_energy_J_per_m2": 0.4, "work_function_eV": 4.55, "tensile_surface_stress_averaged_over_directions_N_per_m": -0.8, "outer_atoms_move_out_from_slab_middle_A": {"S": -0.43}}, "structure": {"cell": {"a": 3.623, "b": 16.453, "c": 12.204}, "sites": [["Cu", "4a", 0, 0.0812, 0], ["Ti", "4a", 0, 0.2918, 0.4323], ["Sn", "4a", 0, 0.3841, 0.795], ["Sn", "4a", 0, 0.3983, 0.17], ["S", "4a", 0, 0.0181, 0.1652], ["S", "4a", 0, 0.1372, 0.4399], ["S", "4a", 0, 0.2116, 0.06], ["S", "4a", 0, 0.225, 0.7873], ["S", "4a", 0, 0.4345, 0.3901]], "relaxed_in": "r²SCAN+rVV10", "starting_structure": "a calculated one from the Alexandria database", "slab": {"atoms": 36, "thickness_A": 16.5, "surface_cell": {"a": 3.62, "b": 12.2, "gamma": 90.0}}}, "ground_state": {"method": "r²SCAN+rVV10", "program": "dft", "energy_above_hull_meV_per_atom": 79, "magnetic_order": "none"}, "notes_on_the_results": {"notes": ["Relaxed in a learned potential, the crystal itself gains a little by distorting, which may have lowered this surface energy by up to 0.03 J/m².", "Another cut of this face gives 0.55 J/m².", "The remaining notes are on the crystal's structure and ground state.", "The crystal's relaxation moved far from the starting structure.", "The crystal's strongest bonds, judged by their lengths, formed layers before its relaxation, and now form a three-dimensional network."]}, "run_times": {"this_property": ["The learned potential PET-OMat, first guess at the structure, which DFT may not use (18 atoms): 9 s on 4 vCPUs (AMD EPYC).", "The learned potential PET-OMat, screening and relaxations of candidate slabs, 4 runs: from 45 s (at most 112 atoms, 1 face) to 7.1 min (at most 112 atoms, 14 faces) on 16 vCPUs (AMD EPYC), summing to 11 min.", "r²SCAN+rVV10 relaxation in a fixed cell, 6 runs (cell with vacuum): from 54 s (18 atoms, 50 k-points, 8 steps) to 4.5 min (36 atoms, 30 k-points, 12 steps) on 16 vCPUs (Intel Xeon), summing to 12 min.", "r²SCAN+rVV10 single point, 9 runs: from 59 s (18 atoms, 105 k-points, cell with vacuum) to 2.3 min (18 atoms, 630 k-points) on 16 vCPUs (Intel Xeon), summing to 15 min.", "Together these used 10 vCPU-hours.", "These runs were for 6 cuts of its faces together."]}}